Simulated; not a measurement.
{"formula": "Sc3CoPd", "space_group": "Fmmm", "property": "magnetic ground state among collinear orders", "method": {"name": "r²SCAN", "program": "dft", "known_error": "On metals of V to Ni other than oxides and halides in our tests, it told rightly whether a magnet has a net moment or is an antiferromagnet in 82 of 96, made strong magnets' net moments 14% too large on average, and gave moments to 13 of 22 that have no magnetic order. Its competing phases and elements may have used any of our builds. Put on one zero, their energies agreed within 0.13 meV per atom in nine of ten, but about one magnetic run in fifty ended in another state."}, "notes": ["r²SCAN puts the magnetic metals Cr, Fe and Co too low in energy beside many of their compounds, so one that has been made can seem unstable, most of all where that element is among its competing phases."], "structure": {"cell": {"a": 5.706, "b": 9.226, "c": 14.011}, "sites": [["Sc", "8i", 0, 0, 0.1884], ["Sc", "16m", 0, 0.1859, 0.3905], ["Co", "8f", 0.25, 0.25, 0.25], ["Pd", "8g", 0.2302, 0, 0]], "relaxed_in": "r²SCAN", "starting_structure": "a calculated one from the Alexandria database"}, "values": {"magnetic_order": "none", "kind_of_order_is_decided_in_this_method": true, "net_moment_μB_per_formula_unit": 0.0}, "ground_state": {"method": "r²SCAN", "program": "dft", "energy_above_hull_meV_per_atom": 95}, "notes_on_the_results": {"notes": ["No lower state came from starting with parallel or opposed spins. The first, coarse run had moments, which died in the relaxation."]}}